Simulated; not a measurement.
{"formula": "AgMg2InSe4", "space_group": "Cm", "property": "point defect", "of": {"defect": "Li on Mg's site", "site": ["Mg", "2a", 0.2277, 0, 0.5757]}, "method": {"name": "HSE06 supercell at one k-point, with the atoms held where r²SCAN+rVV10 left them after a search in PBEsol, and corrected for its size", "program": "VASP 6.6.1, with our DFT code for the band gap and the permittivities, and pydefect 0.10.1 for the correction"}, "notes": ["Charges from +1 to −1 were calculated, in a supercell of 48 atoms whose images lie 10.1 Å apart. There, at one mean-value k-point, away from Γ, VASP relaxed eleven defect structures with PBEsol, and then, with r²SCAN+rVV10, the best at each charge that the defect held. A relaxation stops, often at its first step in the second functional, once it is predicted to gain under 4 meV more in the first or 8 meV in the second, and that gain is counted. One that runs out of steps may have up to 50 meV left. The size correction (after Kumagai and Oba) uses a static permittivity of 8.3 to 9.8 by axis. Of two sites it is on the one that is lowest at a charge of −1, by 0.06 eV in PBEsol. Its other charges were started only there, and on another site its levels may differ.", "Only the nearest neighbours are listed, so longer bonds may be left out.", "The remaining notes are on the crystal's structure and ground state.", "r²SCAN+rVV10 puts Cu's and Ag's filled d levels too high, so such a compound's gap is typically 0.6 to 1.1 eV too narrow, and can close."], "caution": "Some of these results are doubtful; see the notes after them.", "values": {"host_band_gap_eV": 1.16, "stable_charges": [0, -1], "transition_levels": [{"charges": "0/-1", "above_valence_band_eV": null, "below_conduction_band_eV": null}]}, "structure": {"cell": {"a": 15.444, "b": 4.238, "c": 7.34, "beta": 117.11}, "sites": [["Ag", "2a", 0, 0, 0], ["Mg", "2a", 0.2277, 0, 0.5757], ["Mg", "2a", 0.7388, 0, 0.0929], ["In", "2a", 0.4761, 0, 0.52], ["Se", "2a", 0.1876, 0, 0.2022], ["Se", "2a", 0.413, 0, 0.7843], ["Se", "2a", 0.6687, 0, 0.6945], ["Se", "2a", 0.9296, 0, 0.2799]], "relaxed_in": "r²SCAN+rVV10", "starting_structure": "a calculated one, made by putting other elements into a structure from the Materials Project or the Crystallography Open Database and relaxing it with the learned potential PET-OMat"}, "ground_state": {"method": "r²SCAN+rVV10", "program": "our DFT code", "energy_above_hull_meV_per_atom": 36, "magnetic_order": "none"}, "notes_on_the_results": {"notes": ["VASP then ran HSE06 on four of the defect's structures and on the perfect cell, with the atoms held. Those are the states that were stable in r²SCAN or might become so, and the hybrid hasn't tested any other charge. The valence-band top is the perfect cell's highest level, moved by r²SCAN's step from its k-point to the true top, and the gap of 1.2 eV is HSE06's by our DFT code.", "A carrier that is widely spread in r²SCAN isn't shown to be localised in the hybrid. In so small a cell its exchange with itself and the size correction then make its level too deep, so that isn't settled. In our tests such acceptors came out 0.15 to 0.35 eV deeper than measured.", "As the Fermi level rises through the gap, the defect's charge goes from 0 to −1. (0/−1) isn't settled, and came out 0.32 eV above the valence-band top and 0.84 eV below the conduction-band bottom. No positive state was found to be stable in the gap (though the crossing (+1/0) lies only 0.30 eV inside the valence band).", "Counting from the valence-band top, the study from r²SCAN+rVV10's energies, in the same gap, has (0/−1) at 0.14 eV.", "At a charge of −1, it has 4 Se at 2.47 to 2.57 Å, where Mg had 4 Se at 2.52 to 2.61 Å. At a charge of 0, with one unpaired electron and 76% of the atoms' spin on three Se and two Ag, it has 4 Se at 2.46 to 2.56 Å, where Mg had 4 Se at 2.52 to 2.61 Å."], "on_the_method": {"known_error": "Only two deep acceptors' levels were checked, which were 0.06 and 0.13 eV deeper than measured."}}, "run_times": {"this_property": ["Our DFT code, r²SCAN single point, 2 runs (8 atoms): 10 s (48 k-points) and 22 s (200 k-points) on 4 vCPUs (AMD EPYC).", "Our DFT code, r²SCAN single point with band energies (8 atoms, 120 k-points, bands at 146 k-points): 12 s on 16 vCPUs (AMD EPYC).", "Our DFT code, r²SCAN single point with band energies (8 atoms, 120 k-points, bands at 21 k-points): 20 s on 4 vCPUs (AMD EPYC).", "Our DFT code, HSE06 single point with band energies (8 atoms, 80 k-points, bands at 1 k-point): 86 s on 16 vCPUs (AMD EPYC).", "Our DFT code, r²SCAN single point with band energies (8 atoms, 108 k-points, bands at 4 k-points): 17 s on 4 vCPUs (AMD EPYC).", "Our DFT code, r²SCAN DFPT Γ-point phonons, permittivity and Born charges with their ground state (8 atoms, 200 k-points, further k-points of its own for the field's response): 2.0 min on 16 vCPUs (AMD EPYC).", "pydefect, finite-size charge corrections, 16 runs: 2 to 3 s each on 4 vCPUs, summing to 35 s.", "Its runs, timed or not, include those on the perfect crystal, and the semilocal search for the defect's structures."]}}